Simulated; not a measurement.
{"formula": "Mg2NiZn2", "space_group": "C2/c", "property": "relaxed structure and formation energy", "method": {"name": "r²SCAN", "program": "dft", "known_error": "On alloys and other crystals with few anions or none in our tests, it missed measured formation enthalpies by 0.05 eV per atom and volumes by 1.5% on average. Its competing phases and elements may have used any of our builds. Put on one zero, their energies agreed within 0.13 meV per atom in nine of ten, but about one magnetic run in fifty ended in another state."}, "notes": ["A learned potential took the relaxation's first steps, and DFT finished it. No distortion of lower symmetry was looked for, except any that an order of spins or orbitals brings, so the crystal may be unstable against one.", "The hull is built from a list of measured and predicted phases of these elements, in the same method. Most of those were relaxed by a learned potential and then loosely by DFT, which in a few left the potential's cell as it was.", "In our tests the cohesive energies of 22 transition metals missed by 0.4 eV per atom on average, and a compound carries its elements' errors in proportion.", "The states at the Fermi level are averaged over about 0.1 eV.", "The formation energy is relative to hcp Mg, ferromagnetic fcc Ni and hcp Zn.", "Our list of phases has no other structure of this formula, so none was compared."], "values": {"formation_energy_eV_per_atom": -0.13, "energy_above_hull_meV_per_atom": 99, "cohesive_energy_eV_per_atom": 2.33, "band_gap_eV": 0.0, "states_at_fermi_level_per_eV_per_atom": 0.35, "unenhanced_sommerfeld_coefficient_mJ_per_K2_per_mol_of_atoms": 0.82, "density_g_per_cm3": 5.01, "volume_Å3_per_atom": 15.79, "magnetic_order": "none", "dimensions_of_bonding": 3, "is_polar": false, "nearest_neighbours_Å": {"Ni–Zn": 2.42, "Mg–Zn": 2.72}, "neighbours": {"Mg": "6 Zn at 2.72 to 2.88 Å, 3 Ni (1 at 2.80, 1 at 2.84 and 1 at 3.00 Å) and 4 Mg (1 at 3.17, 1 at 3.24 and 2 at 3.27 Å)", "Ni": "4 Zn (2 at 2.42 and 2 at 2.43 Å) and 6 Mg (2 at 2.80, 2 at 2.84 and 2 at 3.00 Å)", "Zn": "2 Ni at 2.42 and 2.43 Å, 2 Zn at 2.60 and 2.62 Å and 6 Mg at 2.72 to 2.88 Å"}, "lowest_mixture_of_other_formulas": [{"formula": "Mg2NiZn3", "space_group": "R-3m", "share_of_atoms": 0.6, "formation_energy_eV_per_atom": -0.253, "structure_is_from": "Alexandria"}, {"formula": "MgNiZn", "space_group": "Imma", "share_of_atoms": 0.3, "formation_energy_eV_per_atom": -0.257, "structure_is_by_analogy": true}, {"formula": "Mg", "share_of_atoms": 0.1}], "energy_above_that_mixture_meV_per_atom": 99}, "structure": {"cell": {"a": 8.969, "b": 5.266, "c": 6.968, "beta": 106.36}, "sites": [["Mg", "8f", 0.1558, 0.1165, 0.1398], ["Ni", "4e", 0, 0.7051, 0.25], ["Zn", "8f", 0.1206, 0.3737, 0.4848]], "relaxed_in": "r²SCAN", "before_relaxation": {"source": "a calculated one from the Alexandria database", "space_group": "C2/c", "cell": {"a": 9.019, "b": 5.342, "c": 7.08, "beta": 107.02}, "sites": [["Mg", "8f", 0.1586, 0.1159, 0.1393], ["Ni", "4e", 0, 0.7158, 0.25], ["Zn", "8f", 0.1186, 0.3724, 0.4827]]}}, "notes_on_the_results": {"notes": ["No lower state came from starting with parallel or opposed spins."]}, "run_times": {"relaxation_and_ground_state": ["The learned potential PET-OMat, first guess at the structure, which DFT may not use (10 atoms): 9 s on 4 vCPUs (Intel Xeon).", "r²SCAN single point, 3 runs (10 atoms): from 8 s (200 k-points, light settings) to 13 s (75 k-points, spin-polarised) on 4 vCPUs, summing to 33 s.", "r²SCAN single point, 9 runs: from 7 s (10 atoms, 200 k-points, spin-polarised, light settings) to 34 s (20 atoms, 120 k-points, spin-polarised, light settings) on 16 vCPUs, summing to 1.9 min.", "r²SCAN relaxation, 2 runs (10 atoms): 7 s (240 k-points, 6 steps) and 39 s (576 k-points, 5 steps) on 16 vCPUs (AMD EPYC).", "r²SCAN single point with band energies (10 atoms, 300 k-points, bands at 369 k-points): 11 s on 16 vCPUs (AMD EPYC).", "Together these used 49 vCPU-minutes."]}}